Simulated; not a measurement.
{"formula": "K3SnBr6", "space_group": "R-3", "property": "orbital make-up of the electronic states", "method": {"name": "r²SCAN+rVV10, with Löwdin's projections of the states", "program": "our DFT code", "known_error": "In our tests on 61 crystals, our DFT code and VASP agreed within 0.05 eV on a centre and 1 point on a share nine times in ten, but another choice of orbitals often changes a share by 10 to 60% of itself, and typically moves a centre by 0.1 eV, or by 0.3 for an early metal's d and 0.7 for a metal's p."}, "notes": ["Our DFT code projects the states on free atoms' orbitals, made orthogonal by Löwdin's method, and our own script averages over energy, so counts and shares are approximate.", "A shell's centre is the mean energy of the middle 80% of its filled states, over all its element's atoms, and its marks are the means around their 10% and 90% points. Its count includes its share of the bonds, so a formally empty shell has one too.", "Energies are from the valence-band top, and states are counted down to −17 eV. A shell may have gaps between its marks, so its centre is a mean and needn't be a level. Weight in a distant band can pull a mark far out, and the centre too.", "The shares of the highest filled and the lowest empty state are means over any states that are degenerate with them. Those within 0.3 eV can differ, since a flatter band nearby can outweigh that state.", "The rest of the states lies in shells that aren't named, such as most elements' outer s, or in no orbital, as between the atoms. Most metals' empty p shells aren't projected on, so their neighbours' counts and shares take in part of that weight.", "These states are calculated without spin–orbit coupling, which would split Br 4p and Sn 5p."], "caution": "The crystal's structure or ground state is in some doubt; see the notes after the results.", "structure": {"cell": {"a": 12.595, "c": 16.149}, "sites": [["K", "18f", 0.0567, 0.46, 0.3804], ["Sn", "3a", 0, 0, 0], ["Sn", "3b", 0, 0, 0.5], ["Br", "18f", -0.0121, 0.1901, 0.8977], ["Br", "18f", 0.0504, 0.1882, 0.4037]], "relaxed_in": "r²SCAN+rVV10", "starting_structure": "a calculated one from the Alexandria database"}, "values": {"filled_shells": {"K 3p": {"electrons_per_atom": 6.0, "centre_eV": -13.15, "lower_mark_eV": -13.3, "upper_mark_eV": -13.0}, "Sn 5s": {"electrons_per_atom": 1.6, "centre_eV": -6.2, "lower_mark_eV": -11.3, "upper_mark_eV": 0.0}, "Sn 5p": {"electrons_per_atom": 1.7, "centre_eV": null, "lower_mark_eV": null, "upper_mark_eV": -2.8}, "Br 4p": {"electrons_per_atom": 5.6, "centre_eV": -2.33, "lower_mark_eV": -4.0, "upper_mark_eV": -1.5}}, "shares_within_0.3_eV_of_the_valence_band_top_percent": {"Br 4p": 69, "Sn 5s": 28, "the rest": 3}, "shares_within_0.3_eV_of_the_conduction_band_bottom_percent": {"Br 4p": 55, "Sn 5s": 37, "the rest": 8}, "shares_of_the_highest_filled_state_percent": {"Br 4p": 69, "Sn 5s": 28, "the rest": 3}, "shares_of_the_lowest_empty_state_percent": {"Br 4p": 54, "Sn 5s": 37, "the rest": 9}}, "ground_state": {"method": "r²SCAN+rVV10", "program": "our DFT code", "energy_above_hull_meV_per_atom": 67, "magnetic_order": "none"}, "notes_on_the_results": {"notes": ["Part of Sn 5p lies far down, among the s bands, which pull its lower mark down to −15.3 eV, and can pull its centre too, which comes out at −5.92 eV, so neither is given as a value.", "The highest energy at which K 3p holds most of the states is −12.92 eV, and the next band begins 4.75 eV above that.", "The remaining notes are on the crystal's structure and ground state.", "In r²SCAN+rVV10, a gap as narrow as this crystal's is often half the real one, or less."]}, "run_times": {"this_property": ["Our DFT code, r²SCAN+rVV10 single point with density of states (20 atoms, 4×4×4 k-mesh, 6×6×6 k-mesh for the density of states): 51 s on 16 vCPUs (Intel Xeon)."]}}